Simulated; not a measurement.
{"series": "Crystals in I-43d with 8 La and 6 X in the primitive cell: Hall coefficients", "what_changes": "the element X, and at times its site or the structure's type", "about": "These values are gathered from the members' own records, and the series may have further members that aren't given here. A pair of members is compared in the methods that have both. The methods disagree on it if two put it in opposite orders, each by more than any stated margin, and it's otherwise too close to tell if one is within that margin. Signs are counted likewise. A percentage is null where the mean size is within the margin. Agreement between methods doesn't show that they're right.", "quantities": [{"quantity": "the mean weak-field Hall coefficient at 295 K, for equal mean free paths, in 1e-10 m³/C", "methods_and_checks": ["Plane-wave PAW DFT, on perfect crystals at zero pressure, some of which may really be disordered, or stable only at another pressure or temperature. The main method is r²SCAN. Every method takes the main one's 0 K lattice. The transport is semiclassical, and the scattering isn't calculated: all states are assumed to have equal paths. The mean is a third of the Hall tensor's trace, and is negative for electrons. Our Hall coefficients missed their lab check, which was fixed beforehand for equal paths. In 15 nonmagnetic compounds at room temperature, two of them silicides and none an aluminide, the main method's differed from the measured ones by a median 59%, with one sign wrong, and 5 of 14 elements' signs were wrong too. For equal times the compounds' differed by 57%, with no sign wrong. With the phonons' own scattering they differed by 39%, with no sign wrong, in the 14 that gave a value. Most of the measurements are of films or were read off figures, and three doubtful ones were left out. Other studies of three of our worst misses, which we looked for only afterwards, differ from those used by up to tenfold and lie nearer to ours, so these figures may overstate our errors up to twofold."], "members": [{"member": "La4As3 (I-43d)", "note": "Dispersion may matter to its structure, and was left out, so any weakly bound layers or chains may lie too far apart. In HSE06 the program warned of a possible lower state, with a gap or unpaired spins, though true metals can get that warning too. None was searched for. The mean Hall coefficient's sign depends on the scattering: r²SCAN's for equal paths is the opposite of that for equal times, and so may be wrong. In r²SCAN its bands' parts of the mean Hall coefficient for equal paths nearly cancel, so unequal scattering could change even its sign.", "r²SCAN": -1.2, "PBEsol": -0.985, "LAK": -1.22, "HSE06": -1.64, "r²SCAN with spin–orbit coupling": -1.13}, {"member": "La4Rh3 (I-43d)", "note": "In HSE06 the program warned of a possible lower state, with a gap or unpaired spins, though true metals can get that warning too. None was searched for. In r²SCAN its bands' parts of the mean Hall coefficient for equal paths nearly cancel, so unequal scattering could change even its sign. In LAK, HSE06 and r²SCAN with spin–orbit coupling the Hall tensor's terms change sharply with energy, which our row of energies may not resolve, so at 295 K it may be 10% off or more.", "r²SCAN": -1.25, "PBEsol": -1.81, "LAK": -1.8, "HSE06": -2.13, "r²SCAN with spin–orbit coupling": -0.909}, {"member": "La4Sb3 (I-43d)", "note": "Dispersion may matter to its structure, and was left out, so any weakly bound layers or chains may lie too far apart. In HSE06 the program warned of a possible lower state, with a gap or unpaired spins, though true metals can get that warning too. None was searched for. The mean Hall coefficient's sign depends on the scattering: r²SCAN's for equal paths is the opposite of that for equal times, and so may be wrong. In r²SCAN its bands' parts of the mean Hall coefficient for equal paths nearly cancel, so unequal scattering could change even its sign.", "r²SCAN": -1.56, "PBEsol": -1.63, "LAK": -2.23, "HSE06": -2.49, "r²SCAN with spin–orbit coupling": -1.66}, {"member": "La4Pb3 (I-43d)", "note": "In r²SCAN, PBEsol, LAK and HSE06 its Fermi surface is small, so a slight shift of its bands or slight doping could change these values greatly. It has a gap, or nearly one, in r²SCAN with spin–orbit coupling, so it may be no metal. The mean Hall coefficient's sign depends on the scattering: r²SCAN's for equal paths is the opposite of that for equal times, and so may be wrong. In r²SCAN its bands' parts of the mean Hall coefficient for equal paths nearly cancel, so unequal scattering could change even its sign. There's no value in r²SCAN with spin–orbit coupling.", "r²SCAN": -133.0, "PBEsol": -95.2, "LAK": -201.0, "HSE06": -298.0}], "agreement": {"margin": 0.05, "all methods": {"on_each_member's_sign": {"agree": 4, "disagree": 0}, "on_each_pair's_order": {"agree": 4, "disagree": 2}}, "PBEsol against r²SCAN": {"on_each_member's_sign": {"agree": 4, "disagree": 0}, "on_each_pair's_order": {"agree": 4, "disagree": 1, "too_close_to_tell": 1}, "mean_difference": 9.35, "mean_absolute_difference_as_percent_of_the_mean_size": 28.2, "mean_absolute_difference_in_changes_between_members_as_percent_of_their_mean_size": 29.2}, "LAK against r²SCAN": {"on_each_member's_sign": {"agree": 4, "disagree": 0}, "on_each_pair's_order": {"agree": 5, "disagree": 0, "too_close_to_tell": 1}, "mean_difference": -17.3, "mean_absolute_difference_as_percent_of_the_mean_size": 50.5, "mean_absolute_difference_in_changes_between_members_as_percent_of_their_mean_size": 51.6}, "HSE06 against r²SCAN": {"on_each_member's_sign": {"agree": 4, "disagree": 0}, "on_each_pair's_order": {"agree": 5, "disagree": 0, "too_close_to_tell": 1}, "mean_difference": -41.8, "mean_absolute_difference_as_percent_of_the_mean_size": 122.1, "mean_absolute_difference_in_changes_between_members_as_percent_of_their_mean_size": 124.8}, "r²SCAN with spin–orbit coupling against r²SCAN": {"on_each_member's_sign": {"agree": 3, "disagree": 0}, "on_each_pair's_order": {"agree": 2, "disagree": 0, "too_close_to_tell": 1}, "mean_difference": 0.104, "mean_absolute_difference_as_percent_of_the_mean_size": 12.7, "mean_absolute_difference_in_changes_between_members_as_percent_of_their_mean_size": 122.5}}}, {"quantity": "the mean weak-field Hall coefficient at 295 K, for equal relaxation times, in 1e-10 m³/C", "methods_and_checks": ["Plane-wave PAW DFT, on perfect crystals at zero pressure, some of which may really be disordered, or stable only at another pressure or temperature. The main method is r²SCAN. Every method takes the main one's 0 K lattice. The transport is semiclassical, and the scattering isn't calculated: all states are assumed to have equal times. The mean is a third of the Hall tensor's trace, and is negative for electrons. Our Hall coefficients missed their lab check, which was fixed beforehand for equal paths. In 15 nonmagnetic compounds at room temperature, two of them silicides and none an aluminide, the main method's differed from the measured ones by a median 59%, with one sign wrong, and 5 of 14 elements' signs were wrong too. For equal times the compounds' differed by 57%, with no sign wrong. With the phonons' own scattering they differed by 39%, with no sign wrong, in the 14 that gave a value. Most of the measurements are of films or were read off figures, and three doubtful ones were left out. Other studies of three of our worst misses, which we looked for only afterwards, differ from those used by up to tenfold and lie nearer to ours, so these figures may overstate our errors up to twofold."], "members": [{"member": "La4As3 (I-43d)", "note": "Dispersion may matter to its structure, and was left out, so any weakly bound layers or chains may lie too far apart. In HSE06 the program warned of a possible lower state, with a gap or unpaired spins, though true metals can get that warning too. None was searched for. The mean Hall coefficient's sign depends on the scattering: r²SCAN's for equal paths is the opposite of that for equal times, and so may be wrong. In r²SCAN its bands' parts of the mean Hall coefficient for equal paths nearly cancel, so unequal scattering could change even its sign.", "r²SCAN": 2.72, "PBEsol": 2.11, "LAK": 2.8, "HSE06": 1.96, "r²SCAN with spin–orbit coupling": 2.78}, {"member": "La4Rh3 (I-43d)", "note": "In HSE06 the program warned of a possible lower state, with a gap or unpaired spins, though true metals can get that warning too. None was searched for. In r²SCAN its bands' parts of the mean Hall coefficient for equal paths nearly cancel, so unequal scattering could change even its sign. In LAK, HSE06 and r²SCAN with spin–orbit coupling the Hall tensor's terms change sharply with energy, which our row of energies may not resolve, so at 295 K it may be 10% off or more.", "r²SCAN": -1.22, "PBEsol": -1.22, "LAK": -1.77, "HSE06": -1.12, "r²SCAN with spin–orbit coupling": -0.091}, {"member": "La4Sb3 (I-43d)", "note": "Dispersion may matter to its structure, and was left out, so any weakly bound layers or chains may lie too far apart. In HSE06 the program warned of a possible lower state, with a gap or unpaired spins, though true metals can get that warning too. None was searched for. The mean Hall coefficient's sign depends on the scattering: r²SCAN's for equal paths is the opposite of that for equal times, and so may be wrong. In r²SCAN its bands' parts of the mean Hall coefficient for equal paths nearly cancel, so unequal scattering could change even its sign.", "r²SCAN": 0.94, "PBEsol": 0.302, "LAK": 0.506, "HSE06": -0.797, "r²SCAN with spin–orbit coupling": 0.769}, {"member": "La4Pb3 (I-43d)", "note": "In r²SCAN, PBEsol, LAK and HSE06 its Fermi surface is small, so a slight shift of its bands or slight doping could change these values greatly. It has a gap, or nearly one, in r²SCAN with spin–orbit coupling, so it may be no metal. The mean Hall coefficient's sign depends on the scattering: r²SCAN's for equal paths is the opposite of that for equal times, and so may be wrong. In r²SCAN its bands' parts of the mean Hall coefficient for equal paths nearly cancel, so unequal scattering could change even its sign. There's no value in r²SCAN with spin–orbit coupling.", "r²SCAN": 566.0, "PBEsol": 204.0, "LAK": 356.0, "HSE06": 471.0}], "agreement": {"margin": 0.05, "all methods": {"on_each_member's_sign": {"agree": 3, "disagree": 1}, "on_each_pair's_order": {"agree": 6, "disagree": 0}}, "PBEsol against r²SCAN": {"on_each_member's_sign": {"agree": 4, "disagree": 0}, "on_each_pair's_order": {"agree": 6, "disagree": 0}, "mean_difference": -90.8, "mean_absolute_difference_as_percent_of_the_mean_size": 63.6, "mean_absolute_difference_in_changes_between_members_as_percent_of_their_mean_size": 63.8}, "LAK against r²SCAN": {"on_each_member's_sign": {"agree": 4, "disagree": 0}, "on_each_pair's_order": {"agree": 6, "disagree": 0}, "mean_difference": -52.7, "mean_absolute_difference_as_percent_of_the_mean_size": 37.0, "mean_absolute_difference_in_changes_between_members_as_percent_of_their_mean_size": 37.0}, "HSE06 against r²SCAN": {"on_each_member's_sign": {"agree": 3, "disagree": 1}, "on_each_pair's_order": {"agree": 6, "disagree": 0}, "mean_difference": -24.3, "mean_absolute_difference_as_percent_of_the_mean_size": 17.1, "mean_absolute_difference_in_changes_between_members_as_percent_of_their_mean_size": 16.8}, "r²SCAN with spin–orbit coupling against r²SCAN": {"on_each_member's_sign": {"agree": 3, "disagree": 0}, "on_each_pair's_order": {"agree": 3, "disagree": 0}, "mean_difference": 0.339, "mean_absolute_difference_as_percent_of_the_mean_size": 27.9, "mean_absolute_difference_in_changes_between_members_as_percent_of_their_mean_size": 33.0}}}, {"quantity": "the transverse magnetoresistance at 295 K, in 10 T and for a path of 10 nm, in %", "methods_and_checks": ["Plane-wave PAW DFT, on perfect crystals at zero pressure, some of which may really be disordered, or stable only at another pressure or temperature. The main method is r²SCAN. Every method takes the main one's 0 K lattice. The transport is semiclassical, and the scattering isn't calculated: all states are assumed to have equal paths. It's a mean over three axes at right angles, and has no lab check."], "members": [{"member": "La4As3 (I-43d)", "note": "Dispersion may matter to its structure, and was left out, so any weakly bound layers or chains may lie too far apart. In HSE06 the program warned of a possible lower state, with a gap or unpaired spins, though true metals can get that warning too. None was searched for.", "r²SCAN": 2.5, "PBEsol": 2.6, "LAK": 2.5, "HSE06": 2.5, "r²SCAN with spin–orbit coupling": 2.3}, {"member": "La4Rh3 (I-43d)", "note": "In HSE06 the program warned of a possible lower state, with a gap or unpaired spins, though true metals can get that warning too. None was searched for.", "r²SCAN": 2.9, "PBEsol": 2.7, "LAK": 2.6, "HSE06": 2.0, "r²SCAN with spin–orbit coupling": 2.7}, {"member": "La4Sb3 (I-43d)", "note": "Dispersion may matter to its structure, and was left out, so any weakly bound layers or chains may lie too far apart. In HSE06 the program warned of a possible lower state, with a gap or unpaired spins, though true metals can get that warning too. None was searched for.", "r²SCAN": 2.4, "PBEsol": 2.5, "LAK": 2.3, "HSE06": 2.3, "r²SCAN with spin–orbit coupling": 2.0}, {"member": "La4Pb3 (I-43d)", "note": "In r²SCAN, PBEsol, LAK and HSE06 its Fermi surface is small, so a slight shift of its bands or slight doping could change these values greatly. It has a gap, or nearly one, in r²SCAN with spin–orbit coupling, so it may be no metal. There's no value in r²SCAN with spin–orbit coupling.", "r²SCAN": 12.0, "PBEsol": 9.9, "LAK": 10.0, "HSE06": 11.0}], "agreement": {"margin": 0.01, "all methods": {"on_each_member's_sign": {"agree": 4, "disagree": 0}, "on_each_pair's_order": {"agree": 4, "disagree": 2}}, "PBEsol against r²SCAN": {"on_each_member's_sign": {"agree": 4, "disagree": 0}, "on_each_pair's_order": {"agree": 6, "disagree": 0}, "mean_difference": -0.525, "mean_absolute_difference_as_percent_of_the_mean_size": 12.6, "mean_absolute_difference_in_changes_between_members_as_percent_of_their_mean_size": 23.6}, "LAK against r²SCAN": {"on_each_member's_sign": {"agree": 4, "disagree": 0}, "on_each_pair's_order": {"agree": 6, "disagree": 0}, "mean_difference": -0.6, "mean_absolute_difference_as_percent_of_the_mean_size": 12.1, "mean_absolute_difference_in_changes_between_members_as_percent_of_their_mean_size": 21.2}, "HSE06 against r²SCAN": {"on_each_member's_sign": {"agree": 4, "disagree": 0}, "on_each_pair's_order": {"agree": 4, "disagree": 2}, "mean_difference": -0.5, "mean_absolute_difference_as_percent_of_the_mean_size": 10.1, "mean_absolute_difference_in_changes_between_members_as_percent_of_their_mean_size": 13.0}, "r²SCAN with spin–orbit coupling against r²SCAN": {"on_each_member's_sign": {"agree": 3, "disagree": 0}, "on_each_pair's_order": {"agree": 3, "disagree": 0}, "mean_difference": -0.267, "mean_absolute_difference_as_percent_of_the_mean_size": 10.3, "mean_absolute_difference_in_changes_between_members_as_percent_of_their_mean_size": 40.0}}}]}